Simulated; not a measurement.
{"formula": "NiPtZn3Sn2", "space_group": "P6_3/mmc", "property": "dilute substitutional solute", "of": {"solute": "Sc"}, "method": {"name": "r²SCAN supercell, relaxed in a fixed cell and corrected for its strain", "program": "dft", "known_error": "In pure non-magnetic metals, plain r²SCAN missed 22 measured heats of solution by 0.13 eV on average and up to 0.5, 32 changes of volume by 0.6 Å³ and up to 3.8, with transition metals' the worst, and 18 bindings with a vacancy by 0.07 eV and up to 0.2, and all three heats at saturation were 0.3 to 0.7 eV too high; no compound was checked."}, "notes": ["One atom of Sc took the place of one of Sn or Zn or Pt or Ni in a supercell of 98 atoms that repeats every 11.2 Å, and the atoms were relaxed in the fixed cell. Each of five unlike sites was calculated.", "An element's sites are numbered in the order in which the structure lists them.", "The values leave out spin–orbit coupling."], "values": {"replaces": "Sn", "heat_of_solution_from_its_element_eV": -1.24, "chemical_potential_of_the_replaced_atom_for_that_heat_from_its_element_eV": -0.09, "heat_of_solution_at_saturation_eV": 0.67, "change_of_volume_Å3_per_solute_atom": -0.5}, "structure": {"cell": {"a": 4.224, "c": 15.436}, "sites": [["Ni", "2c", "1/3", "2/3", 0.25], ["Pt", "2a", 0, 0, 0], ["Zn", "2d", "1/3", "2/3", 0.75], ["Zn", "4e", 0, 0, 0.1716], ["Sn", "4f", "1/3", "2/3", 0.0797]], "relaxed_in": "r²SCAN", "starting_structure": "a calculated one, made by putting other elements into a structure from the Materials Project or the Crystallography Open Database and relaxing it with the learned potential PET-OMat"}, "ground_state": {"method": "r²SCAN", "program": "dft", "energy_above_hull_meV_per_atom": 7, "magnetic_order": "none"}, "notes_on_the_results": {"notes": ["Its heat of solution on Sn is −1.24 eV, counted from hcp Sc (space group P6_3/mmc, ferromagnetic in r²SCAN, unlike the real metal; the moments lower that metal by about 40 meV per Sc atom), so dissolving it gives off heat. That is for the growth of the host that favours the solute most, with a chemical potential, counted from the element at 0 K, of −0.09 eV for Sn, in equilibrium with solid Ni₂Zn₃Sn₂ (structure by analogy), solid Ni₁₆Zn₅₃ from the Materials Project and solid NiZn from the Materials Project. The heat would be −0.61 eV on Zn2, −0.50 eV on Zn1, 0.46 eV on Pt and 1.33 eV on Ni, in the growth that favours each. So those differences needn't be site preferences. The Sc prefers the site of Sn to that of Zn2 by 0.64 eV where the host is grown poorest in Sn, the site of Sn to that of Zn2 by 0.65 eV where it is poorest in Zn, and the site of Sn to that of Zn2 by 0.60 eV where it is poorest in Pt or Ni. At saturation the heat on Sn is 0.67 eV, with chemical potentials, counted from the elements at 0 K, of −1.91 eV for Sc and −0.09 eV for Sn, in equilibrium with solid Ni₂Zn₃Sn₂ (structure by analogy), solid Pt₂Zn₃Sn₂ from the Materials Project, solid Ni₁₆Zn₅₃ from the Materials Project, solid ScPtSn from OQMD and solid NiZn from the Materials Project. That heat depends on how stable solid Ni₂Zn₃Sn₂ and solid ScPtSn really are, for which only a predicted structure was used. The higher the heat at saturation, the less dissolves.", "With the Sc on Sn, relaxing moves the nearest atoms: 1 Ni by 0.08 Å inwards; 3 Pt by 0.03 Å outwards; 3 Zn by 0.05 Å inwards. The Sc ends 0.22 Å off the site, and as nearest neighbours has 3 Pt at 2.67 Å, 1 Ni at 2.77 Å and 3 Zn at 2.89 Å. By the cell's stress and the host's bulk modulus, each atom of Sc would shrink the crystal by 0.5 Å³, or 3% of a mean atom's volume. The Sc has next to no moment.", "On Zn2 the Sc would change the volume by +9.7 Å³, and has 4 Zn at 2.56 to 2.83 Å, 1 Pt at 2.65 Å, 3 Ni at 2.70 Å and 3 Sn at 2.91 Å. On Zn1 it would change the volume by +6.7 Å³, ends 0.66 Å off the site, and has 3 Ni at 2.55 Å and 6 Zn at 2.75 to 3.00 Å. On Pt it would change the volume by +13.1 Å³, and has 2 Zn at 2.72 Å and 6 Sn at 2.88 Å. On Ni it would change the volume by +20.6 Å³, and has 9 Zn at 2.64 to 2.82 Å and 2 Sn at 2.80 Å.", "No site between the atoms was calculated. Each cell was relaxed again after the Sc had been pushed 0.3 Å off its place, so that no symmetry could hold it. That lowered the cell's energy by 0.07 eV for the lone Sc on Zn1, and the results above are for that form. A lower form may still have been missed. Zero-point motion and the entropy of vibrations are left out."]}, "run_times": {"this_property": ["Choice of a supercell: 2 s on 16 vCPUs (AMD EPYC).", "r²SCAN single point, 15 runs: from 11 s (14 atoms, 756 k-points) to 17 min (98 atoms, 18 k-points, spin-polarised) on 16 vCPUs, summing to 83 min.", "r²SCAN relaxation in a fixed cell, 16 runs (98 atoms, 18 k-points): from 67 s (5 steps) to 8.8 min (7 steps) on 16 vCPUs, summing to 69 min.", "Together these used 41 vCPU-hours.", "Its runs, timed or not, include those on the perfect crystal, but not any shared ones behind its elements' energies and its competing phases."]}}